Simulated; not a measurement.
{"material": "Pd₂B on SiGe(110)", "family": "metallic compounds on silicon and germanium", "design": {"semiconductor": "SiGe", "face": "(110)", "contact": "Pd2B"}, "name": "Pd₂B on SiGe(110)", "semiconductor": "SiGe", "semiconductor_face": "(110)", "contact": "Pd2B", "contact_structure": "relaxed from COD 1511294", "contact_space_group": "Pnnm", "spin": "none, so any magnetic order is left out", "terminating_element": null, "segregated_element": null, "method": "Periodic cells of alternating semiconductor and contact, each with two interfaces and its own orientation of the contact, which takes the strain. The learned potential PET-MAD chose each cell's endings and arrangement. Our DFT code then relaxed all but the semiconductor's middle in r²SCAN (PAW, 480 eV). A barrier joins r²SCAN's Fermi level to the bulk's HSE06 band edges through the electrostatic potential in that middle, with spin–orbit coupling in the valence edge. It and the interface energy are means of the cell's two interfaces. The interface energy is against the bulk semiconductor and the strained contact, whose strain energy is the learned potential's, at the chemical potentials given, which are in the middle of any range that is left free, and against the pure element for any added atoms. That with no reservoir has each cell at the potentials that favour it least, of those that the two crystals allow. A relaxation has settled once its forces are under 0.12 eV/Å and the next step promises under 0.03 eV, or once they are under 0.35 eV/Å and two steps have gained under 0.03 eV.", "check_against_measurements": {"summary": "This method failed its comparison with measurements on such contacts. Against published barriers of 12 compound contacts on Si and Ge, half of them sputtered nitrides and most with one reading, it was 0.30 eV off (root mean square). The difference between two contacts was 0.36 eV off, which is worse than the 0.26 eV of predicting none, and had the right sign in only 7 of 18 pairs that differ by 0.2 eV or more. Three of the nitrides, including the worst miss, had an amorphous layer at the interface, which the calculation lacks, but it fails without them too. SiGe and interface energies are unchecked. So these values are this method's, and aren't known to be a real contact's.", "properties": {}}, "notes": ["every interface is clean and at 0 K; the search lets the outer 3 to 4 Å of each crystal mix, which for a reactive metal can take up most or all of the contact, as that may be only 11 Å thick", "the search is short and can miss the lowest arrangement, and the barriers have no image lowering or band bending", "the k-mesh is shifted to leave out the zone's centre, so states at a band's very edge aren't sampled; a negative barrier means that the Fermi level lies in the band, and its size is rough", "VASP supplied the band edges' small steps from the k-mesh to the true extrema, and the spin–orbit shift", "SiGe is an ordered crystal, which stands for the alloy with equal parts"], "caution": "Some of these results are doubtful; see the notes after them.", "electron_barrier_eV": 0.73, "hole_barrier_eV": 0.3, "hse06_band_gap_eV": 1.03, "interface_energy_J_per_m2": 0.18, "interface_energy_with_no_reservoir_J_per_m2": 0.53, "values_are": "means over the cells", "cells_without_a_result": 0, "barrier_standard_error_eV": 0.08, "barrier_standard_error_is": "from the difference between a cell's two interfaces", "chemical_potentials_against_the_elements_eV": {"Si": 0.01, "Ge": 0.01, "Pd": -0.21, "B": -0.44}, "cells": [{"contact_face": "(111)", "contact_strains_percent": [4.0, -4.0], "area_angstrom2": 65.2, "formula": "B17Ge42Pd48Si42", "electron_barrier_eV": 0.76, "hole_barrier_eV": 0.27, "interface_energy_J_per_m2": 0.03, "k_mesh": [4, 4, 1], "largest_force_eV_per_angstrom": 0.098, "relaxation_settled": true, "thickest_mixed_layer_angstrom": 2.9, "contact_atoms": 65, "contact_atoms_over_3.6_angstrom_from_the_semiconductors": 28, "structure_from_the_learned_potential": {"lattice_angstrom": [[-3.921, 5.545, 0.0], [-7.841, -5.545, 0.0], [-2.285, -1.587, 40.153]], "species": ["Pd", "Pd", "Pd", "Pd", "B", "B", "Pd", "Pd", "Pd", "Pd", "B", "Ge", "Si", "Pd", "B", "Pd", "Pd", "Pd", "Pd", "Pd", "Pd", "Ge", "Ge", "Si", "Pd", "Si", "Pd", "Si", "Ge", "Ge", "Ge", "Si", "Si", "Ge", "Si", "Ge", "Si", "Si", "Ge", "Si", "Si", "Si", "Ge", "Ge", "Ge", "Si", "Si", "Si", "Ge", "Ge", "Ge", "Si", "Si", "Si", "Ge", "Ge", "Ge", "Si", "Si", "Si", "Ge", "Ge", "Ge", "Si", "Si", "Si", "Ge", "Ge", "Ge", "Si", "Si", "Si", "Ge", "Ge", "Ge", "Si", "Si", "Si", "Ge", "Ge", "Ge", "Ge", "Si", "Si", "Ge", "Ge", "Si", "Si", "Ge", "Ge", "Si", "Si", "Ge", "Ge", "Si", "Si", "Ge", "Ge", "Si", "Pd", "Ge", "Si", "Ge", "Pd", "Pd", "Pd", "Pd", "Si", "Ge", "Pd", "Pd", "Si", "B", "Pd", "Pd", "Pd", "Pd", "B", "B", "Pd", "Pd", "Pd", "Pd", "B", "B", "Pd", "Pd", "Pd", "Pd", "B", "B", "Pd", "Pd", "Pd", "Pd", "B", "B", "Pd", "Pd", "Pd", "Pd", "B", "B", "Pd", "Pd", "Pd", "Pd", "B", "B"], "cartesian_positions_angstrom": [[-4.28, 2.239, -16.22], [-6.113, -3.447, -16.12], [-11.176, -0.607, -16.06], [-5.352, -0.56, -16.074], [-7.216, -1.711, -15.898], [-5.236, 4.086, -15.852], [-7.153, 3.163, -15.752], [-8.095, 0.171, -15.725], [-9.031, -2.771, -15.522], [-2.383, 0.273, -15.279], [-9.939, 0.578, -14.717], [-5.967, 1.371, -14.578], [-4.105, -1.069, -13.896], [-6.562, -1.734, -13.803], [-1.899, 1.88, -13.648], [-7.792, -4.63, -13.607], [-9.799, -1.062, -13.51], [-3.892, 2.517, -13.411], [-8.498, 1.513, -13.372], [-2.545, 0.165, -12.414], [-5.57, 0.507, -12.366], [-7.913, -0.577, -11.974], [-4.023, 4.538, -11.962], [-6.437, -3.301, -11.942], [-8.885, -2.938, -11.803], [-6.019, 2.877, -11.804], [-4.36, -1.888, -11.675], [-3.941, -0.05, -10.088], [-1.902, 1.308, -9.877], [-5.815, 1.487, -9.78], [-5.932, -4.136, -9.727], [-3.895, 5.46, -9.716], [-7.822, 0.159, -9.707], [-3.914, -1.331, -7.961], [-1.949, 2.706, -7.899], [-7.872, -1.38, -7.857], [-5.888, -2.702, -7.838], [-5.885, 2.811, -7.804], [-3.883, 4.091, -7.781], [-3.917, -0.01, -5.923], [0.018, 0.001, -5.875], [-7.856, -0.0, -5.884], [-9.797, 1.411, -5.891], [-5.885, 1.377, -5.879], [-1.949, 1.374, -5.889], [-1.96, 2.772, -3.921], [-5.881, -2.772, -3.921], [-5.881, 2.772, -3.921], [-3.921, -1.386, -3.921], [-3.921, 4.158, -3.921], [-7.841, -1.386, -3.921], [-7.841, 0.0, -1.96], [-3.921, 0.0, -1.96], [0.0, 0.0, -1.96], [-1.96, 1.386, -1.96], [-9.802, 1.386, -1.96], [-5.881, 1.386, -1.96], [-5.881, 2.772, 0.0], [-1.96, 2.772, 0.0], [-5.881, -2.772, 0.0], [-7.841, -1.386, 0.0], [-3.921, -1.386, 0.0], [-3.921, 4.158, 0.0], [0.0, 0.0, 1.96], [-7.841, 0.0, 1.96], [-3.921, 0.0, 1.96], [-5.881, 1.386, 1.96], [-1.96, 1.386, 1.96], [-9.802, 1.386, 1.96], [-5.881, -2.772, 3.921], [-5.881, 2.772, 3.921], [-1.96, 2.772, 3.921], [-3.921, 4.158, 3.921], [-7.841, -1.386, 3.921], [-3.921, -1.386, 3.921], [-3.925, -0.001, 5.909], [-0.007, -0.012, 5.87], [-7.836, -0.001, 5.896], [-9.803, 1.374, 5.861], [-5.885, 1.403, 5.929], [-1.956, 1.38, 5.866], [-3.921, 4.125, 7.81], [-5.874, -2.766, 7.796], [-9.794, -2.783, 7.82], [-7.832, -1.381, 7.875], [-3.935, -1.367, 7.903], [-5.904, 2.761, 7.946], [-11.735, -0.003, 9.72], [-1.97, 1.292, 9.707], [-9.788, 1.39, 9.724], [-7.826, 0.025, 9.855], [-3.966, 0.004, 9.905], [-5.889, 1.454, 10.014], [-3.855, 4.132, 11.626], [-5.849, -2.724, 11.64], [-1.957, 2.632, 11.643], [-7.913, -1.369, 11.839], [-3.934, -1.233, 11.987], [-5.878, 2.873, 12.054], [-7.775, -3.583, 13.256], [-9.163, 1.45, 13.51], [-10.98, -0.364, 13.648], [-2.763, 1.618, 13.716], [-8.565, -0.863, 14.186], [-4.108, -0.363, 14.376], [-5.463, 2.402, 14.433], [-1.168, 0.016, 14.932], [-3.827, -2.654, 14.939], [-6.515, 0.238, 15.063], [-6.18, -2.214, 15.202], [-3.01, 3.494, 15.343], [-8.472, -3.126, 15.511], [-4.954, 3.832, 16.094], [-3.008, -1.378, 16.911], [-7.953, 1.459, 16.938], [-8.75, -1.222, 17.095], [-2.125, 1.417, 17.182], [-3.98, 0.449, 17.226], [-9.85, 0.495, 17.315], [-5.793, -0.54, 17.445], [-4.996, 2.257, 17.438], [-3.918, 5.048, 17.542], [-7.004, -3.334, 17.581], [-8.875, -2.821, 18.504], [-6.88, 2.635, 18.408], [-4.837, -2.582, 19.334], [-2.929, 2.966, 19.392], [-3.906, 0.211, 19.364], [-9.775, 0.184, 19.405], [-5.799, -0.729, 19.596], [-3.879, 4.82, 19.632], [-7.702, -1.669, 19.85], [-5.793, 3.847, 19.834], [-6.785, 1.103, 19.834], [-0.932, 1.108, 19.885], [-2.841, 1.393, 20.795], [-8.67, 1.438, 20.77], [-6.664, -3.787, 21.668], [-4.712, 1.708, 21.765], [-5.731, -1.003, 21.725], [-3.789, 4.491, 21.705], [-7.634, -1.966, 21.939], [-5.694, 3.55, 21.945], [-9.549, -2.949, 22.172], [-7.617, 2.694, 22.19], [-8.629, -0.131, 22.153], [-2.734, -0.144, 22.232], [-4.627, 0.108, 23.199], [-10.501, 0.18, 23.031]]}, "structure_relaxed_in_r2scan": {"lattice_angstrom": [[-3.921, 5.545, 0.0], [-7.841, -5.545, 0.0], [-2.276, -1.592, 40.123]], "species": ["Pd", "Pd", "Pd", "Pd", "B", "B", "Pd", "Pd", "Pd", "Pd", "B", "Ge", "Si", "Pd", "B", "Pd", "Pd", "Pd", "Pd", "Pd", "Pd", "Ge", "Ge", "Si", "Pd", "Si", "Pd", "Si", "Ge", "Ge", "Ge", "Si", "Si", "Ge", "Si", "Ge", "Si", "Si", "Ge", "Si", "Si", "Si", "Ge", "Ge", "Ge", "Si", "Si", "Si", "Ge", "Ge", "Ge", "Si", "Si", "Si", "Ge", "Ge", "Ge", "Si", "Si", "Si", "Ge", "Ge", "Ge", "Si", "Si", "Si", "Ge", "Ge", "Ge", "Si", "Si", "Si", "Ge", "Ge", "Ge", "Si", "Si", "Si", "Ge", "Ge", "Ge", "Ge", "Si", "Si", "Ge", "Ge", "Si", "Si", "Ge", "Ge", "Si", "Si", "Ge", "Ge", "Si", "Si", "Ge", "Ge", "Si", "Pd", "Ge", "Si", "Ge", "Pd", "Pd", "Pd", "Pd", "Si", "Ge", "Pd", "Pd", "Si", "B", "Pd", "Pd", "Pd", "Pd", "B", "B", "Pd", "Pd", "Pd", "Pd", "B", "B", "Pd", "Pd", "Pd", "Pd", "B", "B", "Pd", "Pd", "Pd", "Pd", "B", "B", "Pd", "Pd", "Pd", "Pd", "B", "B", "Pd", "Pd", "Pd", "Pd", "B", "B"], "cartesian_positions_angstrom": [[-4.333, 2.329, -16.183], [-6.096, -3.435, -16.087], [-11.175, -0.57, -16.082], [-5.364, -0.538, -16.047], [-7.211, -1.714, -15.904], [-5.274, 4.208, -15.944], [-7.144, 3.21, -15.729], [-8.081, 0.171, -15.716], [-9.021, -2.759, -15.514], [-2.45, 0.324, -15.256], [-9.906, 0.554, -14.721], [-5.996, 1.394, -14.571], [-4.121, -1.001, -13.893], [-6.607, -1.727, -13.775], [-1.862, 1.893, -13.637], [-7.751, -4.624, -13.605], [-9.798, -1.067, -13.48], [-3.848, 2.477, -13.365], [-8.499, 1.512, -13.343], [-2.488, 0.161, -12.378], [-5.59, 0.529, -12.36], [-7.91, -0.607, -11.928], [-4.007, 4.524, -11.959], [-6.437, -3.304, -11.929], [-8.894, -2.954, -11.788], [-6.023, 2.9, -11.82], [-4.356, -1.847, -11.691], [-3.939, -0.05, -10.056], [-1.911, 1.284, -9.848], [-5.823, 1.489, -9.783], [-5.941, -4.164, -9.706], [-3.901, 5.432, -9.701], [-7.826, 0.14, -9.668], [-3.922, -1.346, -7.948], [-1.949, 2.704, -7.878], [-7.872, -1.392, -7.832], [-5.891, -2.72, -7.823], [-5.881, 2.811, -7.786], [-3.881, 4.085, -7.768], [-3.915, -0.006, -5.92], [0.023, -0.007, -5.867], [-7.857, -0.004, -5.876], [-9.799, 1.405, -5.884], [-5.891, 1.37, -5.876], [-1.944, 1.366, -5.887], [-1.96, 2.772, -3.921], [-5.881, -2.772, -3.921], [-5.881, 2.772, -3.921], [-3.921, -1.386, -3.921], [-3.921, 4.158, -3.921], [-7.841, -1.386, -3.921], [-7.841, 0.0, -1.96], [-3.921, 0.0, -1.96], [0.0, 0.0, -1.96], [-1.96, 1.386, -1.96], [-9.802, 1.386, -1.96], [-5.881, 1.386, -1.96], [-5.881, 2.772, 0.0], [-1.96, 2.772, 0.0], [-5.881, -2.772, 0.0], [-7.841, -1.386, 0.0], [-3.921, -1.386, 0.0], [-3.921, 4.158, 0.0], [0.0, 0.0, 1.96], [-7.841, 0.0, 1.96], [-3.921, 0.0, 1.96], [-5.881, 1.386, 1.96], [-1.96, 1.386, 1.96], [-9.802, 1.386, 1.96], [-5.881, -2.772, 3.921], [-5.881, 2.772, 3.921], [-1.96, 2.772, 3.921], [-3.921, 4.158, 3.921], [-7.841, -1.386, 3.921], [-3.921, -1.386, 3.921], [-3.919, -0.002, 5.908], [0.0, -0.016, 5.869], [-7.83, -0.009, 5.899], [-9.798, 1.368, 5.858], [-5.884, 1.401, 5.928], [-1.951, 1.379, 5.867], [-3.914, 4.115, 7.804], [-5.861, -2.784, 7.793], [-9.782, -2.79, 7.82], [-7.82, -1.4, 7.876], [-3.932, -1.378, 7.895], [-5.896, 2.76, 7.944], [-11.724, -0.017, 9.703], [-1.956, 1.283, 9.698], [-9.778, 1.369, 9.72], [-7.815, 0.001, 9.849], [-3.955, 0.003, 9.884], [-5.881, 1.441, 10.009], [-3.837, 4.134, 11.626], [-5.833, -2.74, 11.624], [-1.968, 2.614, 11.637], [-7.912, -1.388, 11.845], [-3.925, -1.24, 11.969], [-5.872, 2.88, 12.045], [-7.782, -3.53, 13.284], [-9.198, 1.492, 13.572], [-10.982, -0.346, 13.658], [-2.775, 1.66, 13.749], [-8.553, -0.814, 14.208], [-4.129, -0.314, 14.332], [-5.41, 2.442, 14.413], [-1.169, 0.04, 14.931], [-3.787, -2.578, 14.875], [-6.498, 0.292, 15.015], [-6.158, -2.18, 15.242], [-3.006, 3.553, 15.365], [-8.507, -3.087, 15.521], [-4.964, 3.87, 16.12], [-3.03, -1.375, 16.892], [-8.056, 1.527, 16.856], [-8.693, -1.197, 17.094], [-2.131, 1.421, 17.176], [-3.98, 0.451, 17.245], [-9.895, 0.444, 17.277], [-5.796, -0.574, 17.441], [-5.024, 2.239, 17.412], [-3.959, 5.044, 17.56], [-7.046, -3.379, 17.554], [-8.898, -2.823, 18.497], [-6.916, 2.629, 18.363], [-4.839, -2.573, 19.336], [-2.947, 2.972, 19.386], [-3.935, 0.232, 19.364], [-9.775, 0.169, 19.379], [-5.808, -0.751, 19.586], [-3.885, 4.828, 19.634], [-7.688, -1.71, 19.84], [-5.801, 3.828, 19.794], [-6.827, 1.049, 19.719], [-0.947, 1.101, 19.869], [-2.843, 1.39, 20.785], [-8.666, 1.404, 20.727], [-6.629, -3.777, 21.658], [-4.71, 1.748, 21.756], [-5.726, -0.984, 21.732], [-3.795, 4.534, 21.692], [-7.609, -1.977, 21.928], [-5.674, 3.578, 21.903], [-9.535, -2.976, 22.158], [-7.58, 2.669, 22.088], [-8.626, -0.17, 22.112], [-2.784, -0.162, 22.194], [-4.665, 0.182, 23.191], [-10.478, 0.196, 23.023]]}}, {"contact_face": "(010)", "contact_strains_percent": [1.7, -3.9], "area_angstrom2": 43.5, "formula": "B15Ge26Pd39Si26", "electron_barrier_eV": 0.71, "hole_barrier_eV": 0.33, "interface_energy_J_per_m2": 0.05, "rough_electron_barriers_at_the_semiconductors_upper_and_lower_faces_from_the_field_in_its_middle_eV": [1.0, 0.41], "k_mesh": [6, 4, 1], "largest_force_eV_per_angstrom": 0.094, "relaxation_settled": true, "thickest_mixed_layer_angstrom": 1.2, "contact_atoms": 54, "contact_atoms_over_3.6_angstrom_from_the_semiconductors": 36, "structure_from_the_learned_potential": {"lattice_angstrom": [[0.0, 5.545, 0.0], [-7.841, 0.0, 0.0], [-3.085, -1.95, 41.22]], "species": ["Pd", "Pd", "Pd", "B", "B", "B", "Pd", "Pd", "Pd", "Pd", "Pd", "Pd", "Ge", "Si", "Si", "Ge", "Pd", "Si", "Ge", "Ge", "Si", "Si", "Si", "Ge", "Ge", "Si", "Si", "Ge", "Ge", "Si", "Si", "Ge", "Ge", "Si", "Si", "Ge", "Ge", "Si", "Si", "Ge", "Ge", "Si", "Si", "Ge", "Ge", "Si", "Si", "Ge", "Ge", "Si", "Si", "Ge", "Ge", "Ge", "Ge", "Si", "Si", "Si", "Ge", "Si", "Ge", "Pd", "Ge", "Si", "Pd", "Ge", "Si", "Pd", "Pd", "Pd", "Pd", "Pd", "Pd", "B", "B", "B", "Pd", "Pd", "Pd", "Pd", "Pd", "Pd", "B", "B", "B", "Pd", "Pd", "Pd", "Pd", "Pd", "Pd", "B", "B", "B", "Pd", "Pd", "Pd", "Pd", "Pd", "Pd", "B", "B", "B", "Pd", "Pd", "Pd"], "cartesian_positions_angstrom": [[-5.235, 1.523, -16.056], [-2.629, 3.337, -16.04], [-0.055, 5.248, -16.001], [-5.903, 5.214, -15.249], [-3.234, 1.465, -15.251], [-0.703, 3.384, -15.199], [-3.955, 5.232, -14.421], [-6.602, 3.397, -14.417], [-1.39, 1.651, -14.181], [-6.515, 0.616, -13.499], [-4.032, 2.406, -13.502], [-1.358, 4.465, -13.464], [-3.742, 4.544, -12.075], [-2.169, 2.659, -12.046], [-5.798, 2.584, -12.006], [-7.384, 4.429, -11.828], [-0.137, 1.725, -11.489], [-3.939, 5.524, -9.89], [-5.844, 1.432, -9.809], [-2.011, 1.385, -9.81], [-7.813, 5.53, -9.729], [-1.97, 2.765, -7.867], [-5.854, 2.778, -7.845], [-3.909, 4.171, -7.878], [-7.834, 4.118, -7.8], [-3.916, -0.002, -5.895], [-0.001, 0.004, -5.876], [-5.872, 1.385, -5.884], [-1.963, 1.392, -5.888], [-1.96, 2.772, -3.921], [-5.881, 2.772, -3.921], [-3.921, 4.158, -3.921], [0.0, 4.158, -3.921], [0.0, 0.0, -1.96], [-3.921, 0.0, -1.96], [-1.96, 1.386, -1.96], [-5.881, 1.386, -1.96], [-5.881, 2.772, 0.0], [-1.96, 2.772, 0.0], [0.0, 4.158, 0.0], [-3.921, 4.158, 0.0], [-3.921, 0.0, 1.96], [0.0, 0.0, 1.96], [-5.881, 1.386, 1.96], [-1.96, 1.386, 1.96], [-1.96, 2.772, 3.921], [-5.881, 2.772, 3.921], [-3.921, 4.158, 3.921], [0.0, 4.158, 3.921], [-0.014, -0.003, 5.883], [-3.915, 0.002, 5.878], [-1.956, 1.4, 5.903], [-5.889, 1.379, 5.889], [-3.925, 4.116, 7.802], [-0.008, 4.179, 7.86], [-5.904, 2.791, 7.836], [-1.949, 2.758, 7.908], [-3.975, 5.567, 9.684], [-5.884, 1.484, 9.831], [-7.777, 5.53, 9.854], [-1.961, 1.31, 9.84], [-7.19, 4.094, 11.61], [-4.156, 4.403, 11.788], [-2.577, 2.154, 12.047], [-5.112, 2.116, 12.109], [-1.58, 4.387, 12.444], [-6.847, 0.593, 12.784], [-0.55, 2.264, 13.592], [-3.155, 0.45, 13.597], [-5.635, 4.258, 13.888], [-3.073, 3.177, 14.635], [-0.486, 5.098, 14.662], [-5.742, 1.445, 14.814], [-1.157, 3.235, 15.494], [-3.753, 1.397, 15.492], [-6.373, 5.116, 15.617], [-4.372, 5.1, 16.334], [-1.798, 1.4, 16.316], [-7.075, 3.285, 16.364], [-7.038, 0.499, 17.359], [-4.416, 2.345, 17.305], [-1.8, 4.19, 17.301], [-6.37, 2.345, 18.146], [-3.744, 4.17, 18.135], [-1.162, 0.495, 18.136], [-0.489, 2.329, 18.969], [-5.695, 4.168, 18.965], [-3.103, 0.468, 18.959], [-5.708, 1.399, 19.943], [-3.097, 3.245, 19.941], [-0.483, 5.099, 19.937], [-6.375, 5.107, 20.76], [-3.758, 1.406, 20.762], [-1.151, 3.27, 20.768], [-7.037, 3.269, 21.581], [-4.424, 5.12, 21.593], [-1.809, 1.428, 21.586], [-7.042, 0.491, 22.563], [-4.412, 2.342, 22.567], [-1.813, 4.206, 22.571], [-6.367, 2.318, 23.376], [-3.754, 4.184, 23.39], [-1.161, 0.5, 23.387], [-0.485, 2.338, 24.188], [-5.712, 4.162, 24.19], [-3.109, 0.479, 24.239]]}, "structure_relaxed_in_r2scan": {"lattice_angstrom": [[0.0, 5.545, 0.0], [-7.841, 0.0, 0.0], [-3.068, -1.993, 41.256]], "species": ["Pd", "Pd", "Pd", "B", "B", "B", "Pd", "Pd", "Pd", "Pd", "Pd", "Pd", "Ge", "Si", "Si", "Ge", "Pd", "Si", "Ge", "Ge", "Si", "Si", "Si", "Ge", "Ge", "Si", "Si", "Ge", "Ge", "Si", "Si", "Ge", "Ge", "Si", "Si", "Ge", "Ge", "Si", "Si", "Ge", "Ge", "Si", "Si", "Ge", "Ge", "Si", "Si", "Ge", "Ge", "Si", "Si", "Ge", "Ge", "Ge", "Ge", "Si", "Si", "Si", "Ge", "Si", "Ge", "Pd", "Ge", "Si", "Pd", "Ge", "Si", "Pd", "Pd", "Pd", "Pd", "Pd", "Pd", "B", "B", "B", "Pd", "Pd", "Pd", "Pd", "Pd", "Pd", "B", "B", "B", "Pd", "Pd", "Pd", "Pd", "Pd", "Pd", "B", "B", "B", "Pd", "Pd", "Pd", "Pd", "Pd", "Pd", "B", "B", "B", "Pd", "Pd", "Pd"], "cartesian_positions_angstrom": [[-5.262, 1.57, -16.058], [-2.653, 3.38, -16.049], [-0.065, 5.29, -16.012], [-5.891, 5.232, -15.277], [-3.278, 1.535, -15.243], [-0.716, 3.433, -15.214], [-3.941, 5.299, -14.423], [-6.621, 3.44, -14.382], [-1.432, 1.718, -14.18], [-6.554, 0.654, -13.557], [-4.073, 2.46, -13.43], [-1.311, 4.527, -13.455], [-3.63, 4.588, -12.106], [-2.149, 2.713, -12.021], [-5.896, 2.491, -12.0], [-7.31, 4.383, -11.835], [-0.261, 1.496, -11.576], [-3.928, 5.493, -9.892], [-5.838, 1.389, -9.812], [-2.013, 1.378, -9.78], [-7.816, 5.482, -9.719], [-1.958, 2.762, -7.845], [-5.844, 2.754, -7.846], [-3.901, 4.158, -7.888], [-7.812, 4.106, -7.79], [-3.913, -0.014, -5.901], [0.004, 0.002, -5.871], [-5.865, 1.378, -5.88], [-1.962, 1.383, -5.88], [-1.96, 2.772, -3.921], [-5.881, 2.772, -3.921], [-3.921, 4.158, -3.921], [0.0, 4.158, -3.921], [0.0, 0.0, -1.96], [-3.921, 0.0, -1.96], [-1.96, 1.386, -1.96], [-5.881, 1.386, -1.96], [-5.881, 2.772, 0.0], [-1.96, 2.772, 0.0], [0.0, 4.158, 0.0], [-3.921, 4.158, 0.0], [-3.921, 0.0, 1.96], [0.0, 0.0, 1.96], [-5.881, 1.386, 1.96], [-1.96, 1.386, 1.96], [-1.96, 2.772, 3.921], [-5.881, 2.772, 3.921], [-3.921, 4.158, 3.921], [0.0, 4.158, 3.921], [-0.016, -0.005, 5.88], [-3.921, 0.002, 5.87], [-1.959, 1.391, 5.895], [-5.896, 1.378, 5.892], [-3.926, 4.112, 7.784], [-0.021, 4.178, 7.856], [-5.911, 2.789, 7.837], [-1.959, 2.754, 7.886], [-3.994, 5.566, 9.648], [-5.896, 1.462, 9.829], [-7.816, 5.538, 9.842], [-1.984, 1.319, 9.832], [-7.228, 4.1, 11.599], [-4.073, 4.39, 11.74], [-2.619, 2.193, 12.021], [-5.17, 2.16, 12.092], [-1.588, 4.427, 12.484], [-6.828, 0.59, 12.776], [-0.517, 2.298, 13.574], [-3.155, 0.485, 13.593], [-5.58, 4.311, 13.838], [-3.06, 3.178, 14.635], [-0.451, 5.121, 14.676], [-5.753, 1.46, 14.802], [-1.127, 3.23, 15.471], [-3.744, 1.399, 15.488], [-6.351, 5.11, 15.598], [-4.371, 5.116, 16.351], [-1.792, 1.409, 16.333], [-7.052, 3.286, 16.366], [-7.026, 0.511, 17.348], [-4.41, 2.355, 17.29], [-1.795, 4.195, 17.27], [-6.372, 2.357, 18.159], [-3.735, 4.168, 18.143], [-1.157, 0.488, 18.139], [-0.488, 2.31, 18.991], [-5.681, 4.155, 18.988], [-3.09, 0.45, 18.98], [-5.697, 1.382, 19.925], [-3.092, 3.231, 19.932], [-0.467, 5.068, 19.908], [-6.365, 5.106, 20.773], [-3.751, 1.403, 20.774], [-1.144, 3.265, 20.776], [-7.029, 3.28, 21.605], [-4.43, 5.145, 21.644], [-1.803, 1.43, 21.605], [-7.047, 0.506, 22.561], [-4.409, 2.36, 22.568], [-1.809, 4.216, 22.569], [-6.359, 2.322, 23.39], [-3.749, 4.182, 23.416], [-1.16, 0.5, 23.4], [-0.486, 2.33, 24.21], [-5.707, 4.163, 24.236], [-3.112, 0.478, 24.269]]}}, {"contact_face": "(110)", "contact_strains_percent": [1.7, -2.6], "area_angstrom2": 65.2, "formula": "B18Ge41Pd46Si41", "electron_barrier_eV": 0.74, "hole_barrier_eV": 0.3, "interface_energy_J_per_m2": 0.27, "k_mesh": [4, 4, 1], "largest_force_eV_per_angstrom": 0.084, "relaxation_settled": true, "thickest_mixed_layer_angstrom": 1.2, "contact_atoms": 64, "contact_atoms_over_3.6_angstrom_from_the_semiconductors": 34, "structure_from_the_learned_potential": {"lattice_angstrom": [[3.921, 5.545, 0.0], [-7.841, 5.545, 0.0], [-1.584, 5.172, 39.043]], "species": ["Pd", "Pd", "Pd", "B", "B", "B", "B", "B", "B", "Pd", "Pd", "Pd", "Pd", "Pd", "Pd", "Pd", "Pd", "Pd", "Si", "Si", "Ge", "Ge", "Pd", "Pd", "Si", "Ge", "Ge", "Si", "Si", "Ge", "Si", "Ge", "Ge", "Si", "Ge", "Si", "Si", "Si", "Si", "Ge", "Ge", "Ge", "Si", "Si", "Si", "Ge", "Ge", "Ge", "Si", "Si", "Si", "Ge", "Ge", "Ge", "Si", "Si", "Si", "Ge", "Ge", "Ge", "Si", "Si", "Si", "Ge", "Ge", "Ge", "Si", "Si", "Si", "Ge", "Ge", "Ge", "Si", "Si", "Si", "Ge", "Ge", "Ge", "Si", "Ge", "Ge", "Si", "Ge", "Si", "Ge", "Si", "Si", "Ge", "Ge", "Si", "Si", "Ge", "Ge", "Si", "Si", "Ge", "Pd", "Ge", "Pd", "Si", "Ge", "Si", "Ge", "Si", "Pd", "Pd", "Pd", "Pd", "Pd", "Pd", "Pd", "Pd", "Pd", "B", "B", "B", "B", "B", "B", "Pd", "Pd", "Pd", "Pd", "Pd", "Pd", "Pd", "Pd", "Pd", "Pd", "Pd", "Pd", "B", "B", "B", "B", "B", "B", "Pd", "Pd", "Pd", "Pd", "Pd", "Pd", "Pd", "Pd", "Pd"], "cartesian_positions_angstrom": [[-1.444, 6.519, -15.139], [1.204, 4.644, -15.019], [-4.024, 8.356, -15.02], [-5.228, 6.607, -14.844], [-0.012, 2.942, -14.74], [0.637, 6.653, -14.76], [-2.576, 4.839, -14.752], [3.286, 4.828, -14.63], [-1.988, 8.466, -14.584], [-3.818, 3.164, -14.333], [-6.409, 4.936, -14.256], [-1.215, 1.278, -14.195], [-6.256, 7.747, -13.428], [-3.781, 6.007, -13.377], [-1.252, 3.928, -13.327], [0.128, 6.301, -12.795], [3.042, 4.581, -12.397], [-2.024, 8.103, -12.333], [-2.343, 2.329, -11.868], [-4.324, 7.927, -11.787], [-3.936, 4.085, -11.713], [0.717, 4.193, -11.622], [-6.063, 5.336, -11.458], [-0.078, 1.864, -11.316], [-4.122, 10.788, -10.144], [-1.968, 6.93, -10.053], [-5.621, 7.208, -9.889], [0.045, 5.595, -9.792], [-3.914, 5.468, -9.728], [1.999, 6.938, -9.61], [-1.972, 8.241, -7.967], [-3.877, 9.708, -7.956], [0.009, 4.21, -7.813], [-5.87, 8.375, -7.825], [-3.948, 4.098, -7.79], [-1.927, 2.82, -7.752], [-3.93, 5.537, -5.877], [-7.823, 5.524, -5.937], [-0.004, 5.573, -5.859], [-1.979, 6.944, -5.917], [-5.878, 6.934, -5.893], [1.984, 6.917, -5.853], [-1.96, 8.317, -3.921], [-5.881, 8.317, -3.921], [-1.96, 2.772, -3.921], [-3.921, 4.158, -3.921], [-3.921, 9.703, -3.921], [0.0, 4.158, -3.921], [-3.921, 5.545, -1.96], [0.0, 0.0, -1.96], [0.0, 5.545, -1.96], [-1.96, 6.931, -1.96], [-5.881, 6.931, -1.96], [1.96, 6.931, -1.96], [-1.96, 8.317, 0.0], [-5.881, 8.317, 0.0], [-1.96, 2.772, 0.0], [-3.921, 4.158, 0.0], [-3.921, 9.703, 0.0], [0.0, 4.158, 0.0], [-3.921, 5.545, 1.96], [-7.841, 5.545, 1.96], [0.0, 5.545, 1.96], [-1.96, 6.931, 1.96], [-5.881, 6.931, 1.96], [1.96, 6.931, 1.96], [-1.96, 8.317, 3.921], [1.96, 2.772, 3.921], [-1.96, 2.772, 3.921], [-3.921, 4.158, 3.921], [-3.921, 9.703, 3.921], [0.0, 4.158, 3.921], [-3.924, 5.53, 5.913], [-7.847, 5.539, 5.887], [-0.005, 5.549, 5.882], [-1.967, 6.936, 5.901], [-5.881, 6.918, 5.862], [1.959, 6.932, 5.88], [-5.886, 8.308, 7.806], [-3.933, 9.702, 7.86], [-0.001, 4.166, 7.845], [-1.962, 2.781, 7.834], [-3.926, 4.152, 7.909], [-1.977, 8.31, 7.885], [-5.88, 6.874, 9.715], [3.892, 5.563, 9.823], [0.005, 5.566, 9.806], [1.947, 6.964, 9.8], [-1.977, 6.903, 9.852], [-3.932, 5.502, 9.928], [1.949, 2.801, 11.578], [-3.924, 9.688, 11.743], [-0.005, 4.185, 11.741], [-1.965, 8.287, 11.823], [-1.946, 2.742, 11.814], [-3.946, 4.123, 11.955], [2.379, 6.564, 13.431], [-5.846, 7.039, 13.556], [-4.927, 9.431, 14.02], [0.609, 4.993, 13.987], [-2.011, 7.401, 14.098], [-4.177, 4.685, 14.417], [-2.193, 2.963, 14.636], [-7.418, 5.684, 14.666], [0.433, 2.876, 15.165], [-1.469, 5.242, 15.229], [-4.108, 6.928, 15.296], [-2.343, 9.334, 15.679], [-0.108, 7.507, 16.007], [2.246, 5.632, 16.043], [-6.634, 6.417, 16.971], [-3.966, 4.678, 17.027], [-1.526, 2.823, 17.13], [0.604, 2.903, 17.328], [-3.979, 10.313, 17.211], [-4.556, 6.669, 17.429], [-1.916, 4.887, 17.451], [-1.285, 8.562, 17.445], [1.219, 6.664, 17.555], [-5.152, 8.656, 17.551], [-2.478, 6.875, 17.698], [0.108, 4.919, 17.771], [-2.581, 9.611, 18.653], [2.758, 5.87, 18.737], [0.075, 7.794, 18.833], [-4.882, 6.256, 19.474], [0.368, 2.573, 19.461], [-2.248, 4.444, 19.513], [-2.254, 7.219, 20.5], [-4.864, 9.049, 20.443], [0.366, 5.364, 20.541], [-2.791, 9.225, 20.794], [2.448, 5.518, 20.815], [-0.18, 7.38, 20.892], [-3.436, 5.529, 20.887], [-6.063, 7.392, 20.874], [-0.821, 3.669, 20.879], [-4.648, 3.851, 21.216], [-7.241, 5.679, 21.146], [-2.011, 1.977, 21.216], [-4.598, 6.672, 22.237], [0.595, 2.929, 22.267], [-2.023, 4.752, 22.288], [-3.013, 8.872, 22.932], [2.211, 5.121, 22.905], [-0.478, 6.972, 22.934]]}, "structure_relaxed_in_r2scan": {"lattice_angstrom": [[3.921, 5.545, 0.0], [-7.841, 5.545, 0.0], [-1.624, 5.115, 39.022]], "species": ["Pd", "Pd", "Pd", "B", "B", "B", "B", "B", "B", "Pd", "Pd", "Pd", "Pd", "Pd", "Pd", "Pd", "Pd", "Pd", "Si", "Si", "Ge", "Ge", "Pd", "Pd", "Si", "Ge", "Ge", "Si", "Si", "Ge", "Si", "Ge", "Ge", "Si", "Ge", "Si", "Si", "Si", "Si", "Ge", "Ge", "Ge", "Si", "Si", "Si", "Ge", "Ge", "Ge", "Si", "Si", "Si", "Ge", "Ge", "Ge", "Si", "Si", "Si", "Ge", "Ge", "Ge", "Si", "Si", "Si", "Ge", "Ge", "Ge", "Si", "Si", "Si", "Ge", "Ge", "Ge", "Si", "Si", "Si", "Ge", "Ge", "Ge", "Si", "Ge", "Ge", "Si", "Ge", "Si", "Ge", "Si", "Si", "Ge", "Ge", "Si", "Si", "Ge", "Ge", "Si", "Si", "Ge", "Pd", "Ge", "Pd", "Si", "Ge", "Si", "Ge", "Si", "Pd", "Pd", "Pd", "Pd", "Pd", "Pd", "Pd", "Pd", "Pd", "B", "B", "B", "B", "B", "B", "Pd", "Pd", "Pd", "Pd", "Pd", "Pd", "Pd", "Pd", "Pd", "Pd", "Pd", "Pd", "B", "B", "B", "B", "B", "B", "Pd", "Pd", "Pd", "Pd", "Pd", "Pd", "Pd", "Pd", "Pd"], "cartesian_positions_angstrom": [[-1.439, 6.523, -15.095], [1.236, 4.651, -14.892], [-4.024, 8.371, -14.905], [-5.214, 6.628, -14.773], [0.01, 2.95, -14.754], [0.627, 6.648, -14.72], [-2.58, 4.838, -14.764], [3.34, 4.872, -14.625], [-1.974, 8.485, -14.596], [-3.805, 3.173, -14.344], [-6.364, 4.957, -14.237], [-1.203, 1.32, -14.226], [-6.338, 7.712, -13.368], [-3.76, 5.982, -13.334], [-1.258, 3.931, -13.314], [0.036, 6.334, -12.738], [3.097, 4.599, -12.416], [-2.049, 8.12, -12.334], [-2.273, 2.26, -11.934], [-4.324, 7.948, -11.818], [-3.917, 4.01, -11.738], [0.769, 4.209, -11.671], [-6.019, 5.308, -11.352], [-0.046, 1.89, -11.172], [-4.162, 10.766, -10.143], [-1.998, 6.899, -10.081], [-5.582, 7.266, -9.906], [0.027, 5.558, -9.797], [-3.944, 5.428, -9.744], [1.944, 6.94, -9.598], [-1.99, 8.227, -7.967], [-3.891, 9.718, -7.934], [0.002, 4.188, -7.816], [-5.864, 8.366, -7.802], [-3.973, 4.094, -7.787], [-1.953, 2.822, -7.73], [-3.938, 5.534, -5.874], [-7.827, 5.535, -5.921], [-0.007, 5.562, -5.866], [-1.983, 6.934, -5.92], [-5.88, 6.931, -5.879], [1.972, 6.916, -5.847], [-1.96, 8.317, -3.921], [-5.881, 8.317, -3.921], [-1.96, 2.772, -3.921], [-3.921, 4.158, -3.921], [-3.921, 9.703, -3.921], [0.0, 4.158, -3.921], [-3.921, 5.545, -1.96], [0.0, 0.0, -1.96], [0.0, 5.545, -1.96], [-1.96, 6.931, -1.96], [-5.881, 6.931, -1.96], [1.96, 6.931, -1.96], [-1.96, 8.317, 0.0], [-5.881, 8.317, 0.0], [-1.96, 2.772, 0.0], [-3.921, 4.158, 0.0], [-3.921, 9.703, 0.0], [0.0, 4.158, 0.0], [-3.921, 5.545, 1.96], [-7.841, 5.545, 1.96], [0.0, 5.545, 1.96], [-1.96, 6.931, 1.96], [-5.881, 6.931, 1.96], [1.96, 6.931, 1.96], [-1.96, 8.317, 3.921], [1.96, 2.772, 3.921], [-1.96, 2.772, 3.921], [-3.921, 4.158, 3.921], [-3.921, 9.703, 3.921], [0.0, 4.158, 3.921], [-3.93, 5.53, 5.912], [-7.849, 5.545, 5.883], [-0.004, 5.549, 5.878], [-1.971, 6.932, 5.893], [-5.884, 6.923, 5.861], [1.956, 6.938, 5.876], [-5.889, 8.316, 7.8], [-3.934, 9.705, 7.852], [-0.002, 4.172, 7.838], [-1.963, 2.788, 7.826], [-3.938, 4.146, 7.904], [-1.987, 8.305, 7.872], [-5.881, 6.876, 9.7], [3.884, 5.577, 9.8], [0.0, 5.58, 9.785], [1.946, 6.978, 9.784], [-1.995, 6.895, 9.821], [-3.944, 5.496, 9.917], [1.922, 2.83, 11.549], [-3.937, 9.705, 11.719], [-0.024, 4.221, 11.742], [-2.001, 8.279, 11.771], [-1.955, 2.745, 11.804], [-3.969, 4.09, 11.934], [2.401, 6.582, 13.438], [-5.93, 7.094, 13.541], [-4.95, 9.434, 14.023], [0.594, 5.046, 13.996], [-2.127, 7.42, 14.046], [-4.136, 4.638, 14.392], [-2.125, 2.984, 14.648], [-7.371, 5.591, 14.599], [0.445, 2.946, 15.195], [-1.527, 5.3, 15.198], [-4.178, 6.863, 15.272], [-2.282, 9.317, 15.65], [-0.072, 7.494, 15.969], [2.33, 5.669, 16.04], [-6.636, 6.402, 16.932], [-3.975, 4.671, 17.078], [-1.507, 2.81, 17.16], [0.618, 2.89, 17.36], [-3.956, 10.318, 17.253], [-4.557, 6.67, 17.448], [-1.913, 4.873, 17.444], [-1.264, 8.541, 17.449], [1.237, 6.661, 17.533], [-5.143, 8.659, 17.479], [-2.466, 6.871, 17.667], [0.13, 4.922, 17.712], [-2.584, 9.57, 18.653], [2.744, 5.842, 18.752], [0.096, 7.786, 18.828], [-4.855, 6.293, 19.483], [0.415, 2.603, 19.469], [-2.209, 4.48, 19.509], [-2.237, 7.208, 20.532], [-4.855, 9.046, 20.496], [0.367, 5.361, 20.55], [-2.779, 9.221, 20.786], [2.46, 5.521, 20.823], [-0.165, 7.384, 20.894], [-3.425, 5.526, 20.883], [-6.042, 7.39, 20.895], [-0.802, 3.677, 20.881], [-4.635, 3.861, 21.206], [-7.221, 5.685, 21.123], [-1.992, 1.994, 21.174], [-4.59, 6.631, 22.263], [0.567, 2.884, 22.284], [-2.038, 4.715, 22.303], [-2.994, 8.889, 22.911], [2.198, 5.15, 22.895], [-0.439, 6.962, 22.93]]}}, {"contact_face": "(111)", "contact_strains_percent": [4.0, -4.0], "area_angstrom2": 65.2, "formula": "B19Ge41Pd51Si40", "electron_barrier_eV": 0.73, "hole_barrier_eV": 0.31, "interface_energy_J_per_m2": 0.38, "rough_electron_barriers_at_the_semiconductors_upper_and_lower_faces_from_the_field_in_its_middle_eV": [0.58, 0.88], "depth_of_the_deepest_atom_whose_bonding_differs_from_the_bulks_angstrom": 4.0, "k_mesh": [4, 4, 1], "largest_force_eV_per_angstrom": 0.087, "relaxation_settled": true, "thickest_mixed_layer_angstrom": 3.8, "contact_atoms": 70, "contact_atoms_over_3.6_angstrom_from_the_semiconductors": 35, "structure_from_the_learned_potential": {"lattice_angstrom": [[3.921, 5.545, 0.0], [-7.841, 5.545, 0.0], [0.156, 2.548, 39.727]], "species": ["Pd", "Pd", "Pd", "B", "B", "B", "Pd", "Pd", "Pd", "Pd", "Pd", "B", "B", "Ge", "Pd", "Pd", "Si", "Pd", "Pd", "Pd", "Si", "Ge", "Pd", "Pd", "Pd", "Si", "Ge", "Pd", "Ge", "Si", "Si", "Pd", "Ge", "Ge", "Si", "Si", "Ge", "Ge", "Si", "Si", "Si", "Ge", "Ge", "Ge", "Si", "Si", "Si", "Ge", "Ge", "Ge", "Si", "Si", "Si", "Ge", "Ge", "Ge", "Si", "Si", "Si", "Ge", "Ge", "Ge", "Si", "Si", "Si", "Ge", "Ge", "Ge", "Si", "Si", "Si", "Ge", "Ge", "Ge", "Si", "Si", "Si", "Ge", "Ge", "Ge", "Si", "Si", "Si", "Ge", "Ge", "Ge", "Ge", "Ge", "Ge", "Si", "Si", "Si", "Si", "Si", "Si", "Ge", "Ge", "Ge", "Ge", "Ge", "Pd", "Ge", "Si", "Si", "Si", "Pd", "Pd", "Pd", "Pd", "Pd", "Pd", "Pd", "Pd", "B", "B", "Pd", "Pd", "Pd", "Pd", "B", "B", "Pd", "Pd", "Pd", "Pd", "B", "B", "Pd", "Pd", "Pd", "Pd", "B", "B", "Pd", "Pd", "Pd", "Pd", "B", "B", "Pd", "Pd", "Pd", "Pd", "B", "B", "Pd", "Pd", "Pd", "Pd", "B", "B"], "cartesian_positions_angstrom": [[2.418, 5.368, -15.168], [-6.606, 5.768, -15.162], [-3.697, 5.745, -15.046], [-2.056, 7.075, -14.717], [-0.617, 1.765, -15.055], [-5.232, 7.354, -14.945], [-0.314, 5.846, -14.959], [-1.918, 3.513, -14.758], [-4.702, 3.155, -14.625], [0.908, 3.114, -14.416], [-3.562, 8.59, -14.3], [1.192, 5.382, -13.517], [-2.055, 5.507, -13.708], [-3.057, 3.093, -12.522], [-1.191, 1.408, -13.023], [-5.413, 6.782, -12.869], [-7.301, 5.101, -12.847], [-0.51, 4.78, -12.396], [2.206, 4.44, -11.915], [-5.339, 3.861, -11.98], [-3.554, 8.169, -11.905], [0.582, 2.509, -11.55], [-3.058, 5.678, -11.821], [-1.693, 2.091, -10.248], [-5.179, 7.71, -10.147], [-1.651, 4.498, -10.169], [-1.274, 7.283, -10.495], [-3.351, 9.955, -10.167], [0.71, 5.582, -10.095], [-5.037, 5.31, -10.082], [-1.928, 2.839, -7.994], [-3.054, 6.149, -9.058], [0.392, 1.107, -9.175], [0.04, 4.292, -7.846], [-5.993, 8.231, -7.867], [-2.035, 8.159, -7.94], [-3.953, 9.589, -7.804], [-4.007, 4.092, -7.82], [-3.938, 5.525, -5.892], [-7.853, 5.539, -5.896], [0.03, 5.608, -5.857], [-1.967, 6.908, -5.878], [-5.89, 6.917, -5.858], [1.996, 6.984, -5.943], [-1.96, 8.317, -3.921], [-5.881, 8.317, -3.921], [-1.96, 2.772, -3.921], [-3.921, 4.158, -3.921], [-3.921, 9.703, -3.921], [0.0, 4.158, -3.921], [-3.921, 5.545, -1.96], [0.0, 0.0, -1.96], [0.0, 5.545, -1.96], [-1.96, 6.931, -1.96], [-5.881, 6.931, -1.96], [1.96, 6.931, -1.96], [-1.96, 8.317, 0.0], [-5.881, 8.317, 0.0], [-1.96, 2.772, 0.0], [-3.921, 4.158, 0.0], [-3.921, 9.703, 0.0], [0.0, 4.158, 0.0], [-3.921, 5.545, 1.96], [-7.841, 5.545, 1.96], [0.0, 5.545, 1.96], [-1.96, 6.931, 1.96], [-5.881, 6.931, 1.96], [1.96, 6.931, 1.96], [-1.96, 8.317, 3.921], [1.96, 2.772, 3.921], [-1.96, 2.772, 3.921], [-3.921, 4.158, 3.921], [-3.921, 9.703, 3.921], [0.0, 4.158, 3.921], [-3.928, 5.534, 5.9], [-7.84, 5.554, 5.884], [-0.002, 5.534, 5.904], [-1.963, 6.914, 5.866], [-5.875, 6.933, 5.872], [1.956, 6.926, 5.876], [-5.863, 8.332, 7.821], [-1.976, 8.296, 7.818], [-1.978, 2.764, 7.838], [-3.903, 9.722, 7.86], [-0.009, 4.144, 7.886], [-3.941, 4.148, 7.882], [-1.995, 6.875, 9.744], [-5.848, 6.955, 9.77], [1.947, 6.897, 9.769], [-7.814, 5.608, 9.811], [-0.026, 5.537, 9.865], [-3.941, 5.491, 9.897], [1.95, 2.918, 11.648], [-2.012, 8.268, 11.66], [-1.928, 2.655, 11.748], [-3.851, 9.824, 11.785], [-3.912, 4.026, 11.858], [-0.101, 4.222, 11.882], [-5.434, 7.192, 13.584], [-2.768, 7.177, 13.631], [1.963, 4.495, 13.651], [-1.624, 1.424, 13.816], [-3.858, 4.639, 14.209], [-3.295, 10.125, 14.222], [-0.565, 4.541, 14.37], [0.54, 2.58, 15.185], [-1.333, 8.528, 15.293], [-2.359, 3.125, 15.35], [-4.18, 8.313, 15.447], [-5.59, 5.751, 15.546], [-2.326, 5.865, 15.634], [0.577, 6.067, 15.692], [3.294, 5.785, 15.842], [0.148, 7.805, 16.706], [-5.778, 7.646, 16.662], [1.802, 4.039, 17.516], [-4.039, 4.17, 17.593], [-1.032, 4.226, 17.539], [-3.066, 9.685, 17.65], [-2.562, 5.637, 17.8], [3.228, 5.529, 17.946], [-4.209, 7.046, 17.995], [-2.21, 1.616, 18.098], [-1.245, 7.226, 18.112], [0.66, 1.598, 18.081], [-1.573, 9.127, 19.012], [0.313, 3.524, 18.945], [0.076, 5.441, 19.899], [-5.83, 5.444, 19.943], [2.995, 5.518, 20.017], [-2.884, 5.51, 19.902], [1.458, 7.002, 20.198], [-4.423, 6.988, 20.109], [-3.964, 2.956, 20.439], [1.851, 2.894, 20.299], [-1.019, 2.957, 20.49], [-3.027, 8.515, 20.411], [-3.292, 10.363, 21.393], [-1.405, 4.936, 21.291], [-1.699, 6.856, 22.202], [0.278, 1.015, 22.504], [1.26, 6.848, 22.307], [-4.746, 6.83, 22.216], [-0.223, 8.337, 22.565], [1.412, 2.723, 22.341], [-5.704, 4.198, 22.846], [0.075, 4.36, 22.693], [-2.773, 4.4, 22.803], [-4.891, 9.693, 22.609], [2.625, 5.905, 23.806], [-3.259, 6.379, 23.566]]}, "structure_relaxed_in_r2scan": {"lattice_angstrom": [[3.921, 5.545, 0.0], [-7.841, 5.545, 0.0], [0.151, 2.533, 39.696]], "species": ["Pd", "Pd", "Pd", "B", "B", "B", "Pd", "Pd", "Pd", "Pd", "Pd", "B", "B", "Ge", "Pd", "Pd", "Si", "Pd", "Pd", "Pd", "Si", "Ge", "Pd", "Pd", "Pd", "Si", "Ge", "Pd", "Ge", "Si", "Si", "Pd", "Ge", "Ge", "Si", "Si", "Ge", "Ge", "Si", "Si", "Si", "Ge", "Ge", "Ge", "Si", "Si", "Si", "Ge", "Ge", "Ge", "Si", "Si", "Si", "Ge", "Ge", "Ge", "Si", "Si", "Si", "Ge", "Ge", "Ge", "Si", "Si", "Si", "Ge", "Ge", "Ge", "Si", "Si", "Si", "Ge", "Ge", "Ge", "Si", "Si", "Si", "Ge", "Ge", "Ge", "Si", "Si", "Si", "Ge", "Ge", "Ge", "Ge", "Ge", "Ge", "Si", "Si", "Si", "Si", "Si", "Si", "Ge", "Ge", "Ge", "Ge", "Ge", "Pd", "Ge", "Si", "Si", "Si", "Pd", "Pd", "Pd", "Pd", "Pd", "Pd", "Pd", "Pd", "B", "B", "Pd", "Pd", "Pd", "Pd", "B", "B", "Pd", "Pd", "Pd", "Pd", "B", "B", "Pd", "Pd", "Pd", "Pd", "B", "B", "Pd", "Pd", "Pd", "Pd", "B", "B", "Pd", "Pd", "Pd", "Pd", "B", "B", "Pd", "Pd", "Pd", "Pd", "B", "B"], "cartesian_positions_angstrom": [[2.463, 5.364, -15.151], [-6.551, 5.715, -15.152], [-3.678, 5.749, -14.958], [-2.002, 7.072, -14.708], [-0.604, 1.765, -15.056], [-5.244, 7.327, -14.889], [-0.259, 5.835, -14.975], [-1.891, 3.508, -14.734], [-4.703, 3.171, -14.631], [0.936, 3.129, -14.443], [-3.585, 8.533, -14.35], [1.235, 5.41, -13.511], [-1.988, 5.51, -13.734], [-3.013, 3.068, -12.499], [-1.105, 1.389, -13.009], [-5.462, 6.789, -12.806], [-7.31, 5.038, -12.882], [-0.493, 4.84, -12.379], [2.187, 4.456, -11.866], [-5.327, 3.83, -11.966], [-3.543, 8.184, -11.9], [0.559, 2.568, -11.512], [-3.08, 5.658, -11.851], [-1.679, 2.065, -10.218], [-5.137, 7.747, -10.121], [-1.701, 4.467, -10.263], [-1.361, 7.353, -10.399], [-3.398, 10.071, -10.199], [0.657, 5.629, -10.062], [-5.056, 5.338, -10.14], [-1.953, 2.846, -7.955], [-3.086, 6.09, -9.074], [0.425, 1.187, -9.148], [-0.003, 4.284, -7.831], [-6.02, 8.258, -7.828], [-2.046, 8.147, -7.899], [-3.962, 9.575, -7.842], [-4.037, 4.081, -7.803], [-3.952, 5.516, -5.872], [-7.854, 5.52, -5.908], [0.029, 5.613, -5.856], [-1.975, 6.895, -5.853], [-5.898, 6.908, -5.852], [1.997, 6.979, -5.934], [-1.96, 8.317, -3.921], [-5.881, 8.317, -3.921], [-1.96, 2.772, -3.921], [-3.921, 4.158, -3.921], [-3.921, 9.703, -3.921], [0.0, 4.158, -3.921], [-3.921, 5.545, -1.96], [0.0, 0.0, -1.96], [0.0, 5.545, -1.96], [-1.96, 6.931, -1.96], [-5.881, 6.931, -1.96], [1.96, 6.931, -1.96], [-1.96, 8.317, 0.0], [-5.881, 8.317, 0.0], [-1.96, 2.772, 0.0], [-3.921, 4.158, 0.0], [-3.921, 9.703, 0.0], [0.0, 4.158, 0.0], [-3.921, 5.545, 1.96], [-7.841, 5.545, 1.96], [0.0, 5.545, 1.96], [-1.96, 6.931, 1.96], [-5.881, 6.931, 1.96], [1.96, 6.931, 1.96], [-1.96, 8.317, 3.921], [1.96, 2.772, 3.921], [-1.96, 2.772, 3.921], [-3.921, 4.158, 3.921], [-3.921, 9.703, 3.921], [0.0, 4.158, 3.921], [-3.928, 5.533, 5.895], [-7.838, 5.554, 5.887], [-0.005, 5.535, 5.896], [-1.967, 6.921, 5.867], [-5.874, 6.938, 5.873], [1.954, 6.932, 5.879], [-5.863, 8.337, 7.816], [-1.978, 8.302, 7.816], [-1.976, 2.772, 7.836], [-3.903, 9.726, 7.861], [-0.004, 4.148, 7.873], [-3.943, 4.152, 7.874], [-1.992, 6.875, 9.729], [-5.849, 6.965, 9.762], [1.949, 6.911, 9.765], [-7.821, 5.611, 9.811], [-0.02, 5.54, 9.84], [-3.939, 5.492, 9.882], [1.938, 2.917, 11.648], [-2.005, 8.251, 11.649], [-1.94, 2.664, 11.75], [-3.838, 9.811, 11.791], [-3.919, 4.038, 11.854], [-0.121, 4.243, 11.878], [-5.526, 7.198, 13.62], [-2.768, 7.17, 13.624], [1.872, 4.503, 13.634], [-1.706, 1.419, 13.806], [-3.854, 4.629, 14.21], [-3.282, 10.134, 14.231], [-0.593, 4.541, 14.398], [0.53, 2.602, 15.284], [-1.326, 8.531, 15.273], [-2.325, 3.125, 15.374], [-4.17, 8.304, 15.421], [-5.582, 5.738, 15.577], [-2.365, 5.865, 15.631], [0.562, 6.078, 15.674], [3.25, 5.762, 15.785], [0.147, 7.823, 16.714], [-5.755, 7.685, 16.688], [1.831, 4.046, 17.573], [-4.035, 4.172, 17.605], [-1.013, 4.277, 17.561], [-3.064, 9.711, 17.606], [-2.59, 5.651, 17.805], [3.233, 5.551, 17.917], [-4.233, 7.049, 18.018], [-2.214, 1.592, 18.072], [-1.297, 7.24, 18.06], [0.643, 1.604, 18.065], [-1.6, 9.116, 18.983], [0.32, 3.536, 18.957], [0.103, 5.462, 19.904], [-5.805, 5.418, 19.946], [3.035, 5.529, 19.993], [-2.863, 5.507, 19.91], [1.49, 7.001, 20.177], [-4.411, 6.966, 20.126], [-3.972, 2.913, 20.393], [1.83, 2.852, 20.318], [-1.028, 2.978, 20.472], [-3.04, 8.5, 20.391], [-3.28, 10.331, 21.37], [-1.362, 4.958, 21.295], [-1.661, 6.865, 22.217], [0.289, 1.005, 22.445], [1.298, 6.871, 22.291], [-4.717, 6.809, 22.221], [-0.197, 8.356, 22.512], [1.469, 2.67, 22.366], [-5.697, 4.184, 22.838], [0.12, 4.333, 22.68], [-2.756, 4.401, 22.753], [-4.871, 9.68, 22.631], [2.635, 5.914, 23.747], [-3.228, 6.354, 23.552]]}}], "notes_on_the_results": {"notes": ["at hole barriers under 0.13 eV the Fermi level is inside r²SCAN's own valence band, whose holes may hold the barrier up", "in 2 of its 4 cells the two crystals have mixed, so the interface isn't abrupt: the barrier there is that of the mixed layer found, and not of the contact's own crystal and face, and the interface energy includes the heat of that reaction, as far as this thin cell and short search let it go", "the search could add or remove atoms at the chemical potentials given, as if from a reservoir, and the interface energy includes what that gained; had the two crystals been their only source, with pure elements left over, the same cells would give 0.53 J/m², or less if those elements reacted in turn"]}, "run_times": ["structure search with the learned potential PET-MAD, 4 runs (106 to 151 atoms): 556 to 930 s each on 16 vCPUs (AMD EPYC).", "r²SCAN relaxation in our DFT code, 4 runs (106 to 151 atoms): 145 to 260 s each on 16 vCPUs (AMD EPYC, Intel Xeon).", "r²SCAN single point in our DFT code (149 atoms): 1,114 s on 16 vCPUs (Intel Xeon).", "r²SCAN single point in our DFT code, 3 runs (106 to 151 atoms): 289 to 498 s each on 16 vCPUs (AMD EPYC, Intel Xeon)."]}